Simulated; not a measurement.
{"formula": "Tl2Mn3O8", "space_group": "C2/m", "property": "Bader charges", "method": {"name": "r²SCAN+U (U = 1.7 eV on Mn), with Bader's analysis of the density", "program": "our DFT code", "known_error": "In our tests on over 100 crystals, our DFT code's and VASP's mean charges of an element differed by 0.01 e in the median, and by about 0.3 e at most, in perchlorates, where our DFT code's match a calculation with all the electrons."}, "notes": ["Sites are numbered by element in the order of the structure's list, and are given only where an element's atoms differ by 0.05 e or more.", "A Bader charge is not an oxidation state: in a salt it's usually smaller, and in an alloy it also counts how the atoms share the space.", "Our own script averages the atoms' charges, and gives any maximum of the density on a bond between two like atoms of a non-metal or metalloid to those atoms.", "Electrons between the atoms, as in an electride, count as an atom's unless the density has a maximum there.", "The values leave out spin–orbit coupling.", "The remaining notes are on the crystal's structure and ground state.", "r²SCAN+U can choose the wrong magnetic order, or give one to a crystal that really has none."], "caution": "The crystal's structure or ground state is in some doubt; see the notes after the results.", "values": {"mean_charges_e": {"Tl": 1.62, "Mn": 1.9, "O": -1.12}, "charges_of_unlike_sites_e": {"Mn1": 1.83, "Mn2": 1.93, "O1": -1.16, "O2": -1.06, "O3": -1.12}, "mean_basin_volumes_Å3": {"Tl": 17.3, "Mn": 7.4, "O": 12.6}}, "structure": {"cell": {"a": 10.849, "b": 6.079, "c": 5.027, "beta": 108.39}, "sites": [["Tl", "4i", 0.2823, 0, 0.8453], ["Mn", "2a", 0, 0, 0], ["Mn", "4h", 0, 0.2514, 0.5], ["O", "4i", 0.0957, 0, 0.3885], ["O", "4i", 0.4075, 0, 0.588], ["O", "8j", 0.1146, 0.2243, 0.8724]], "relaxed_in": "r²SCAN+U (U = 1.7 eV on Mn)", "starting_structure": "a calculated one from the Alexandria database"}, "ground_state": {"method": "r²SCAN+U", "program": "our DFT code", "energy_above_hull_meV_per_atom": 54, "magnetic_order": "antiferromagnetic", "kind_of_order_is_decided_in_this_method": false}, "notes_on_the_results": {"notes": ["The remaining notes are on the crystal's structure and ground state.", "Another structure of this formula, one from Alexandria in space group C2/m too, with much the same sites, lies 12 meV per atom below the crystal.", "The crystal comes out as a metal with its U, which suits insulators: a U favours moments, and an order of charges or orbitals that would open a gap can be missed."]}, "run_times": {"this_property": ["Our DFT code, r²SCAN+U single point with Bader charges (26 atoms, 288 k-points, spin-polarised): 3.0 min on 16 vCPUs (Intel Xeon)."]}}